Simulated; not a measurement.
{"formula": "CaIrVO6", "space_group": "C2/c", "property": "altermagnetism and spin splitting", "method": {"name": "r²SCAN", "program": "dft", "known_error": "Its classing of a given order agreed with a second analysis for all 137 antiferromagnets in our tests, so it is as sure as the calculated order and structure."}, "notes": ["These values belong to the calculated collinear order, which may well not be the real one, and another order would have others.", "The values leave out spin–orbit coupling.", "The remaining notes are on the crystal's structure and ground state.", "With spin–orbit coupling a gap in r²SCAN is usually too narrow, so it needn't be nearer the real one than the gap without.", "The magnetic orders were compared without spin–orbit coupling, which is strong on Ir, and can change which is lowest.", "r²SCAN can choose the wrong magnetic order, or give one to a crystal that really has none."], "caution": "The crystal's structure or ground state is in some doubt; see the notes after the results.", "structure": {"cell": {"a": 4.964, "b": 8.633, "c": 10.358, "beta": 92.41}, "sites": [["Ca", "4a", 0, 0, 0], ["Ir", "4e", 0, 0.3394, 0.25], ["V", "4e", 0, 0.64, 0.25], ["O", "8f", 0.1285, 0.4931, 0.6339], ["O", "8f", 0.172, 0.1799, 0.6527], ["O", "8f", 0.1855, 0.1765, 0.153]], "relaxed_in": "r²SCAN", "starting_structure": "a calculated one from the Alexandria database"}, "values": {"is_altermagnet": false, "largest_spin_moment_within_a_sphere_μB": 0.72}, "ground_state": {"method": "r²SCAN", "program": "dft", "energy_above_hull_meV_per_atom": 123, "magnetic_order": "antiferromagnetic"}, "notes_on_the_results": {"notes": ["In the calculated order, spins are opposed in 2/3 of the Ir–Ir pairs at 4.97 Å and in none at 5.85 Å. The real crystal's pattern can be another.", "It isn't an altermagnet, since a translation takes one spin's atoms to the other's, which makes the two spins' bands the same at every k-point. None of the orders that were searched is one.", "The remaining notes are on the crystal's structure and ground state.", "The crystal's relaxation began in space group P-31c with 18 atoms in the primitive cell, and didn't keep that symmetry.", "The pattern of the opposed spins is in doubt, since the order that was lowest in rougher runs seems to lack a change of structure by which the ground state gained.", "Against the structure on which the magnetic orders were first compared, the lowest one's relaxation strains the crystal by up to 2.3% and shifts atoms by up to 0.23 Å.", "The ground state's band edges weren't searched for again with spin–orbit coupling, so its gap with that may be too wide.", "Without a U, the gap in r²SCAN of a compound with moments on an open d shell can be several times too narrow."]}}